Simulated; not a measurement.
{"series": "on amorphous Ta₂O₅ with 4.7 OH per nm²: HfCp(NMe₂)₃ loses one NMe₂ after another, the first as it arrives from the gas", "what_changes": "the number of ligands already lost", "about": "These values are gathered from the members' own records, and the series may have further members that aren't given here. A pair of members is compared in the methods that have both. The methods disagree on it if two put it in opposite orders, each by more than any stated margin, and it's otherwise too close to tell if one is within that margin. Signs are counted likewise. A percentage is null where the mean size is within the margin. Agreement between methods doesn't show that they're right.", "quantities": [{"quantity": "the reaction energy, in eV", "methods_and_checks": ["Plane-wave PAW DFT on slabs in VASP 6.6.1, with no zero-point terms. A learned potential proposed the structures, r²SCAN+rVV10 converged them, and any other method is a single point on those. This sort of step missed our check against measurements. Against 4 measured apparent activation energies, of silanes with silica's OH and of water with Al–CH₃, with zero-point terms added, r²SCAN+rVV10 was off by 0.27 eV on average (31% of their mean size), and too low in 2. On the same structures the error was 0.26 eV (30%) in HSE06-D3(BJ), 0.28 eV (33%) in rev-vdW-DF2, 0.48 eV (56%) in RPBE. Of 5 differences over 0.3 eV between those cases, r²SCAN+rVV10 had the right sign in 3, and was off by 0.45 eV (55%) on average. One reference was measured in supercritical CO₂, and one is our slope through two measured rates. No barrier of a metal precursor, or on a nitride, was checked. As a rough test of energies, one molecule's ligand exchanges in r²SCAN+rVV10 released this share of a whole cycle's measured heat, which includes the film's condensation: 72% for Al₂O₃. These checks, and any counts of repeated searches, are from calculations in our DFT code, another code. On our DFT code's structures for 81 cases, VASP's barriers and energies differed from that code's by a mean 0.016 eV in r²SCAN+rVV10 (1.4% of their mean size), by 0.009 eV or less in HSE06-D3(BJ) and RPBE (under 1%), and by 0.031 eV in rev-vdW-DF2 (3%). In the 38 quickest of 64 cases that were repeated whole, r²SCAN+rVV10's values differed by a median 0.013 eV (1%). But three of those searches ended with another path or site, and had values up to fourfold, or 1.5 eV, apart. RPBE has no dispersion term, so can put a state that dispersion binds, as it does a large adsorbed molecule, far too high. The methods' agreement is therefore also counted without it."], "members": [{"member": "0", "note": "In RPBE another of its products lies lower. It lies at whichever site of one amorphous patch its own search chose, so a difference from another member can be that of their sites.", "r²SCAN+rVV10": -1.98, "HSE06-D3(BJ)": -2.24, "rev-vdW-DF2": -1.79, "RPBE": -0.41}, {"member": "1", "note": "Its own record lists a doubt. It counts from a metastable form of the surface, which other members may not. In RPBE another of its products lies lower. It lies at whichever site of one amorphous patch its own search chose, so a difference from another member can be that of their sites.", "r²SCAN+rVV10": -0.14, "HSE06-D3(BJ)": 0.04, "rev-vdW-DF2": -0.04, "RPBE": 0.17}], "agreement": {"margin": 0.03, "all methods but RPBE": {"on_each_member's_sign": {"agree": 1, "disagree": 1}, "on_each_pair's_order": {"agree": 1, "disagree": 0}}, "all methods": {"on_each_member's_sign": {"agree": 1, "disagree": 1}, "on_each_pair's_order": {"agree": 1, "disagree": 0}}, "HSE06-D3(BJ) against r²SCAN+rVV10": {"on_each_member's_sign": {"agree": 1, "disagree": 1}, "on_each_pair's_order": {"agree": 1, "disagree": 0}, "mean_difference": -0.04, "mean_absolute_difference_as_percent_of_the_mean_size": 20.8, "mean_absolute_difference_in_changes_between_members_as_percent_of_their_mean_size": 23.9}, "rev-vdW-DF2 against r²SCAN+rVV10": {"on_each_member's_sign": {"agree": 2, "disagree": 0}, "on_each_pair's_order": {"agree": 1, "disagree": 0}, "mean_difference": 0.145, "mean_absolute_difference_as_percent_of_the_mean_size": 13.7, "mean_absolute_difference_in_changes_between_members_as_percent_of_their_mean_size": 4.9}, "RPBE against r²SCAN+rVV10": {"on_each_member's_sign": {"agree": 1, "disagree": 1}, "on_each_pair's_order": {"agree": 1, "disagree": 0}, "mean_difference": 0.94, "mean_absolute_difference_as_percent_of_the_mean_size": 88.7, "mean_absolute_difference_in_changes_between_members_as_percent_of_their_mean_size": 68.5}}}]}